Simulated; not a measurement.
{"formula": "CoP2O7", "space_group": "P2_1", "property": "refractive index and optical absorption", "method": {"name": "r²SCAN+U by independent particles, moved to HSE06's gap, without excitons, local fields, phonons or spin–orbit coupling", "program": "dft", "known_error": "We have no test on magnets, and in our tests on 54 other crystals with direct gaps over 1.2 eV, it missed the refractive index measured below the gap by 3% on average."}, "notes": ["Those differ slightly, which adds to the error of any difference between the runs, and can by itself fail a check.", "In a magnet one shift for all transitions is crude, and those within an ion's own shell, which colour many such crystals, are missing.", "The onsets share the error of HSE06's gap. In our tests on 44 magnetic insulators of 3d metals, HSE06 missed the measured gap, mostly an edge of absorption, by 0.7 eV on average, and was usually too wide.", "The remaining notes are on the crystal's structure and ground state.", "In our tests on oxides, the gap in r²SCAN with a U missed measured ones by 0.5 eV on average, and was about as often too wide as too narrow.", "r²SCAN+U can choose the wrong magnetic order, or give one to a crystal that really has none."], "values": {"refractive_index_at_long_wavelengths": 2.17, "electronic_permittivity": 4.72, "refractive_index_at_589_nm": 2.5, "refractive_index_at_589_nm_by_polarisation": {"at 32° from c": 2.32, "along b": 2.49, "at 15° from a": 2.68}, "birefringence_at_long_wavelengths": 0.214, "birefringence_at_589_nm": 0.36, "abbe_number": null, "onset_of_direct_absorption_at_1_per_μm_eV": 2.46, "onset_above_band_gap_eV": 0.03, "onset_of_direct_absorption_at_10_per_μm_eV": 2.61, "direct_absorption_at_589_nm_per_μm": 0, "efficiency_of_an_ideal_solar_cell_0.5_μm_thick_by_direct_absorption_percent": 13.0}, "structure": {"cell": {"a": 4.627, "b": 7.653, "c": 6.765, "beta": 106.16}, "sites": [["Co", "2a", 0.222, 0, 0.2274], ["P", "2a", 0.2237, 0.7332, 0.6017], ["P", "2a", 0.389, 0.3194, 1.0058], ["O", "2a", -0.0541, 0.6902, 0.6729], ["O", "2a", 0.1464, 0.458, 0.9602], ["O", "2a", 0.1145, 0.8352, 0.4049], ["O", "2a", 0.2838, 0.1322, 0.0094], ["O", "2a", 0.4202, 0.8669, 0.7663], ["O", "2a", 0.4148, 0.5707, 0.5906], ["O", "2a", 0.405, 0.8163, 0.1375]], "relaxed_in": "r²SCAN+U (U = 2.3 eV on Co)", "starting_structure": "a calculated one from the Alexandria database"}, "ground_state": {"method": "r²SCAN+U", "program": "dft", "energy_above_hull_meV_per_atom": 127, "magnetic_order": "antiferromagnetic", "kind_of_order_is_decided_in_this_method": false}, "notes_on_the_results": {"notes": ["Every transition is moved up by 1.11 eV, which makes the least direct gap 2.44 eV, as in HSE06. That is also its band gap, to within 0.02 eV.", "The transition across r²SCAN+U's least direct gap is forbidden or nearly so: its Kane energy 2|p|²/m is under 0.01 eV. No transition at that point up to 3.0 eV higher has a mean Kane energy of 1 eV.", "The polarisations' onsets lie close together: their spread, from where one reaches 1 per μm to where all do, is 0.05 eV.", "Up to 9 eV, the mean ε₂, smoothed by 0.1 eV, has peaks of 6.7 at 2.9 eV, 1.1 at 6.9 eV and 1.0 at 8.0 eV.", "The mean index rises by 0.7004 from 656 to 486 nm, for an Abbe number of 2.1, which doesn't count, since the crystal absorbs at or near those wavelengths.", "The mean indices, the absorption, its onsets and the efficiency are from n and k averaged over the three principal polarisations, whose permittivities are the eigenvalues of the complex tensor. The electronic permittivity is the mean of those eigenvalues in the static limit, and so needn't be the mean index squared.", "Sunlight (AM1.5G) offers 7.1 mA/cm² above the band gap of 2.43 eV, of which a film 500 nm thick on a mirror, with no reflection at its front, absorbs 6.6. With only the radiative loss of a perfect absorber with that gap, a film's efficiency would be 13.0%.", "The remaining notes are on the crystal's structure and ground state.", "In r²SCAN+U, the closest state found with a higher spin on all of its Co lies 35 meV per such Co above the ground state. The balance between spin states depends strongly on the U, so the real crystal may be in another.", "A state with higher spins lies so close that the kind of order isn't decided.", "Its competing phases had fewer starts in their searches, so one with Co may have a lower state too, which would raise the energy above the hull."]}, "run_times": {"this_property": ["HSE06 single point with band energies (40 atoms, 20 k-points, bands at 7 k-points, spin-polarised): 5.2 min on 16 vCPUs (Intel Xeon).", "PBEsol+U single point (40 atoms, 6 k-points, spin-polarised): 18 s on 4 vCPUs (Intel Xeon).", "PBEsol+U single point (40 atoms, 6 k-points, spin-polarised): 18 s on 16 vCPUs (Intel Xeon).", "PBEsol+U search for the lowest filling of the orbitals (40 atoms, 6 k-points, spin-polarised, light settings): 5.9 min on 4 vCPUs (Intel Xeon).", "HSE06 single point with band energies (40 atoms, 20 k-points, bands at 7 k-points, spin-polarised): 30 min on 16 vCPUs (Intel Xeon).", "r²SCAN+U single point with independent-particle optics, 2 runs (40 atoms, 90 k-points, spin-polarised): 3.7 min (1 k-point for the optics, 70 empty bands) and 62 min (126 empty bands, k·p interpolation between the k-points) on 16 vCPUs (Intel Xeon).", "Together these used 27 vCPU-hours."]}}